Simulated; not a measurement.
{"material": "P4₂/mnm MoO₂(100) on Pm-3m LaPd₃(100)", "family": "joints between two conductors", "design": {"substrate": "LaPd3", "film": "MoO2 P4_2/mnm", "fit": 1}, "method": "One abrupt interface between two stoichiometric slabs in vacuum, at 0 K, with the film strained to the substrate. Indices are on the axes of each space group's standard setting. Each crystal was relaxed beforehand in r²SCAN+rVV10 in VASP. The learned potential PET-MAD ranked its faces and endings, and with D3 chose the arrangement, and but for magnetic metals and some other magnets set the film's thinning and inner displacements and each slab's far face, which DFT holds as they are. r²SCAN+rVV10 in our DFT code (PAW, 480 eV, dipole correction) relaxed up to 6 Å on each side of the interface, and the same atoms of each slab alone, for up to three pairs of endings. The values are those of the pair with the highest work of separation less the cost of its two cuts, which is the potential's less what the bare slabs gain in DFT.", "check_against_measurements": {"summary": "The works were compared with published values for 30 pairs. The 6 pairs of solid elements, whose values rest on estimated surface energies, were 0.27 J/m² off (root mean square), but the 24 of a metal on a carbide, nitride or boride, mostly measured as liquid drops and then raised by 28% (the median by which the solid metals' calculated surface energies exceed their liquids' measured surface tensions), were 1.3 J/m² too high on average, and their differences hardly beat predicting none (1.15 against 1.26 J/m²). The work functions of 41 faces, nearly all of elements, were 0.31 eV off, and 0.11 eV too low on average. Works between other compounds, and the distance, are unchecked. About a fifth of the library was added after this comparison: most of its magnets, ordered alloys and semimetals, every crystal of over 24 atoms, and those with Pr, Nd or a noble gas.", "properties": {"work of separation": {"bar": "missed, with an error in a change of 1.18 J/m², against a bar of 0.45 and 1.44 for predicting no change", "least_change_taken_as_resolved": "1.45 J/m²"}, "contact potential": {"bar": "missed, with an error in a change of 0.41 eV, against a bar of 0.30 and 0.82 for predicting no change", "least_change_taken_as_resolved": "0.45 eV"}}}, "warnings": ["MoO₂ is taken to have no magnetic order, and so has no spin here, whether or not r²SCAN would give it a moment.", "Nothing tests how far the two crystals would react in time, or whether this interface could be grown. Other faces, endings or oxygen contents can give very different values."], "caution": "Some of these results are doubtful; see the notes after them.", "substrate": {"formula": "LaPd3", "space_group": "Pm-3m", "lattice_lengths_A": [4.184, 4.184, 4.184], "face": "(100)", "cells_in_the_ending": 1, "outer_planes_before_relaxing": "LaPd, Pd₂ at 2.1 Å", "on_the_relaxed_bare_face": "each element's outermost atom lies at a depth of 0.0 Å for La and 0.4 Å for Pd", "bare_work_function_eV": 3.06}, "film": {"formula": "MoO2", "space_group": "P4_2/mnm", "lattice_lengths_A": [4.912, 4.912, 2.706], "face": "(100)", "cells_in_the_ending": 1, "outer_planes_before_relaxing": "O, Mo at 1.1 Å, O at 2.1 Å, O at 2.5 Å", "on_the_relaxed_bare_face": "each element's outermost atom lies at a depth of 0.0 Å for O and 1.3 Å for Mo", "note": "The lattice lengths are the unstrained crystal's, and the bare levels the strained film's.", "bare_work_function_eV": 6.22}, "fit": "9 cells of MoO₂(100) on 7 of LaPd₃(100), with [013] along [012], in 122.5 Å² and 219 atoms; the film is strained by +3.9% and −1.4% in the plane and −1.8% along its normal", "values": {"work_of_separation_J_per_m2": 1.59, "shortest_distance_across_A": 2.25, "contact_potential_eV": 3.16}, "standard_errors": {}, "definitions": {"work_of_separation_J_per_m2": "The energy to part the interface into two relaxed slabs, with the film still strained.", "shortest_distance_across_A": "The shortest distance between an atom of the substrate and one of the film.", "contact_potential_eV": "The film's work function less the substrate's, on the bare faces that join."}, "search": ["the learned potential PET-MAD, with D3's dispersion, relaxed 32 placings of 2 pairs of endings, and has a work of separation of 1.66 J/m² for this one", "LaPd₃ ends, before relaxing and in one cell of its face, in LaPd, Pd₂ at 2.1 Å", "MoO₂ ends, before relaxing and in one cell of its face, in O, Mo at 1.1 Å, O at 2.1 Å, O at 2.5 Å"], "other_endings": ["in the same DFT with LaPd₃ ending in Pd₂, LaPd at 2.1 Å, which ranks 0.57 J/m² behind: contact potential +1.45 eV and work of separation 1.04 J/m², with a bare work function of 4.77 eV for LaPd₃ and O–Pd nearest across (its joined cell's furthest atom, of Pd, moved 2.16 Å; less sure, for a rearranged joined cell and a rearranged bare slab)"], "bonding": "shortest distance across 2.25 Å (O–La, the film's atom first); contacts within 1.17 times their covalent radii and 0.7 Å of both atoms' shortest: O–La 10.6 per nm² at 2.25–2.93 Å, O–Pd 0.8 per nm² at 2.30 Å, Mo–Pd 0.8 per nm² at 3.11 Å", "structure": {"cell_A": [[4.184, 8.368, 0.0], [-12.551, 4.184, 0.0], [0.0, 0.0, 38.4]], "symbols": "Pd Pd La Pd Pd Pd La Pd Pd Pd La Pd Pd Pd La Pd Pd Pd La Pd Pd Pd La Pd Pd Pd La Pd Pd Pd La Pd Pd Pd La Pd Pd Pd La Pd Pd Pd La Pd Pd Pd La Pd Pd Pd La Pd Pd Pd La Pd Pd Pd La Pd Pd Pd La Pd Pd Pd La Pd Pd Pd La Pd Pd Pd La Pd Pd Pd La Pd Pd Pd La Pd O Mo O O Mo O O Mo O O Mo O O Mo O O Mo O O Mo O O Mo O O Mo O O Mo O O Mo O O Mo O O Mo O O Mo O O Mo O O Mo O O Mo O O Mo O O Mo O O Mo O O Mo O O Mo O O Mo O O Mo O O Mo O O Mo O O Mo O O Mo O O Mo O O Mo O O Mo O O Mo O O Mo O O Mo O O Mo O O Mo O O Mo O O Mo O O Mo O O Mo O O Mo O O Mo O O Mo O O Mo O O Mo O", "substrate_atoms": 84, "positions_from_the_learned_potential_A": [[-8.37, 6.27, 6.99], [-6.28, 4.18, 6.99], [-8.37, 4.18, 8.91], [-6.28, 6.27, 9.01], [-8.37, 6.28, 11.07], [-6.28, 4.18, 11.07], [-8.36, 4.17, 13.1], [-6.26, 6.27, 13.14], [-8.36, 6.27, 15.13], [-6.28, 4.12, 15.19], [-8.35, 4.19, 17.35], [-6.25, 6.25, 16.9], [-8.37, 10.46, 6.99], [-6.28, 8.36, 6.99], [-8.37, 8.37, 8.91], [-6.28, 10.46, 9.01], [-8.37, 10.46, 11.07], [-6.28, 8.37, 11.07], [-8.37, 8.38, 13.11], [-6.27, 10.46, 13.12], [-8.32, 10.49, 15.15], [-6.24, 8.42, 15.2], [-8.4, 8.36, 17.32], [-6.34, 10.57, 17.03], [-4.19, 6.27, 6.99], [-2.1, 4.18, 6.99], [-4.18, 4.18, 8.91], [-2.09, 6.27, 9.01], [-4.18, 6.28, 11.07], [-2.09, 4.18, 11.07], [-4.16, 4.18, 13.14], [-2.09, 6.28, 13.14], [-4.12, 6.3, 15.2], [-2.01, 4.28, 15.26], [-4.09, 4.16, 17.33], [-2.17, 6.38, 17.26], [-4.19, 10.46, 6.99], [-2.1, 8.36, 6.99], [-4.18, 8.37, 8.91], [-2.09, 10.46, 9.01], [-4.18, 10.46, 11.07], [-2.09, 8.37, 11.07], [-4.17, 8.37, 13.13], [-2.09, 10.44, 13.13], [-4.18, 10.44, 15.22], [-2.11, 8.32, 15.28], [-4.27, 8.39, 17.56], [-2.08, 10.36, 17.07], [-0.0, 2.09, 6.99], [-10.46, 4.18, 6.99], [-8.37, 12.55, 8.91], [-10.46, 6.27, 9.01], [0.0, 2.09, 11.07], [-10.46, 4.18, 11.07], [-0.0, 0.03, 13.12], [-10.46, 6.28, 13.11], [0.03, 2.14, 15.23], [-10.47, 4.2, 15.16], [-0.09, 0.06, 17.46], [-10.4, 6.22, 16.96], [-0.0, 6.27, 6.99], [2.09, 4.18, 6.99], [0.0, 4.18, 8.91], [2.09, 6.27, 9.01], [0.0, 6.28, 11.07], [-10.46, 8.37, 11.07], [-0.01, 4.19, 13.14], [2.08, 6.28, 13.14], [-0.06, 6.26, 15.32], [2.04, 4.15, 15.17], [0.08, 4.33, 17.96], [2.15, 6.22, 16.89], [-4.19, 2.09, 6.99], [2.09, 8.36, 6.99], [0.0, 8.37, 8.91], [-2.09, 2.09, 9.01], [-4.18, 2.09, 11.07], [2.09, 8.37, 11.07], [-0.02, 8.34, 13.14], [-2.1, 2.1, 13.15], [-4.23, 2.04, 15.19], [2.08, 8.37, 15.18], [0.06, 8.31, 17.49], [-2.08, 2.16, 16.91], [-4.89, 4.62, 31.41], [-3.66, 5.19, 30.07], [-6.99, 7.69, 29.2], [-4.47, 6.37, 28.89], [-6.19, 6.56, 27.7], [-5.6, 8.18, 26.69], [-5.38, 5.37, 26.43], [-3.64, 5.17, 25.33], [-7.05, 7.74, 24.24], [-4.51, 6.38, 23.93], [-6.31, 6.5, 22.94], [-5.53, 8.1, 21.88], [-5.37, 5.32, 21.41], [-3.47, 5.12, 20.6], [-7.28, 8.23, 19.37], [-7.22, 3.22, 31.41], [-5.98, 3.8, 30.07], [-9.32, 6.3, 29.2], [-6.79, 4.98, 28.89], [-8.51, 5.16, 27.7], [-7.92, 6.78, 26.69], [-7.7, 3.98, 26.43], [-5.97, 3.78, 25.33], [-9.33, 6.37, 24.25], [-6.76, 4.92, 24.0], [-8.42, 5.24, 22.96], [-7.96, 6.76, 21.74], [-7.75, 4.06, 21.49], [-6.06, 3.61, 20.62], [-10.15, 7.51, 19.03], [-10.01, 7.41, 31.41], [-8.77, 7.98, 30.07], [0.44, 6.3, 29.2], [-9.58, 9.16, 28.89], [1.25, 5.16, 27.7], [1.84, 6.78, 26.69], [-10.49, 8.16, 26.43], [-8.76, 7.96, 25.33], [0.38, 6.38, 24.26], [-9.63, 9.2, 23.95], [1.07, 5.15, 22.98], [1.93, 6.69, 21.87], [1.97, 4.07, 21.55], [-8.87, 7.93, 20.6], [0.32, 6.6, 19.32], [-2.57, 6.01, 31.41], [-1.33, 6.59, 30.07], [-4.67, 9.09, 29.2], [-2.15, 7.77, 28.89], [-3.86, 7.95, 27.7], [-3.28, 9.57, 26.69], [-3.05, 6.77, 26.43], [-1.32, 6.56, 25.33], [-4.68, 9.14, 24.27], [-2.11, 7.7, 24.01], [-3.76, 8.01, 22.98], [-3.3, 9.57, 21.83], [-3.07, 6.81, 21.55], [-1.46, 6.44, 20.43], [-5.3, 10.03, 19.02], [-5.36, 10.2, 31.41], [-4.12, 10.77, 30.07], [-11.64, 4.91, 29.2], [-9.12, 3.58, 28.89], [-10.83, 3.77, 27.7], [-10.25, 5.39, 26.69], [-5.84, 10.95, 26.43], [-4.11, 10.75, 25.33], [-11.71, 4.97, 24.25], [-9.16, 3.61, 23.93], [-10.98, 3.75, 22.97], [-10.2, 5.35, 21.86], [-5.9, 11.04, 21.44], [-4.12, 10.75, 20.55], [0.45, 1.48, 19.28], [0.22, 1.83, 31.41], [-11.1, 6.59, 30.07], [-1.88, 4.91, 29.2], [0.64, 3.58, 28.89], [-1.07, 3.77, 27.7], [-0.49, 5.39, 26.69], [-0.26, 2.58, 26.43], [-11.08, 6.56, 25.33], [-1.9, 4.96, 24.27], [0.67, 3.56, 24.04], [-1.01, 3.82, 22.96], [-0.55, 5.36, 21.74], [-0.21, 2.53, 21.58], [-10.96, 6.58, 20.65], [-1.97, 4.87, 19.19], [-7.68, 8.8, 31.41], [-6.45, 9.38, 30.07], [2.77, 7.69, 29.2], [-7.26, 10.56, 28.89], [-8.97, 10.74, 27.7], [-8.39, 12.36, 26.69], [-8.17, 9.56, 26.43], [-6.43, 9.35, 25.33], [2.76, 7.76, 24.24], [-7.2, 10.52, 24.02], [-8.85, 10.78, 22.95], [-8.44, 12.34, 21.75], [-8.07, 9.49, 21.56], [-6.23, 9.32, 20.66], [2.03, 8.68, 19.05], [2.08, 8.8, 31.41], [-0.87, 1.01, 30.07], [-4.21, 3.51, 29.2], [-1.68, 2.19, 28.89], [-3.4, 2.37, 27.7], [-2.81, 3.99, 26.69], [-2.59, 1.19, 26.43], [-0.85, 0.99, 25.33], [-4.25, 3.57, 24.26], [-1.71, 2.2, 23.98], [-3.47, 2.38, 23.0], [-2.74, 3.93, 21.87], [-2.68, 1.23, 21.59], [-1.0, 0.94, 20.62], [-4.43, 3.73, 19.51], [-0.25, 7.41, 31.41], [0.99, 7.98, 30.07], [-2.35, 10.48, 29.2], [0.18, 9.16, 28.89], [-1.54, 9.34, 27.7], [-5.13, 2.6, 26.69], [-0.73, 8.16, 26.43], [1.01, 7.96, 25.33], [-2.38, 10.52, 24.27], [0.17, 9.12, 23.99], [-1.6, 9.31, 22.95], [-5.2, 2.53, 21.83], [-0.72, 8.12, 21.37], [1.15, 7.88, 20.67], [-7.06, 3.0, 19.03]], "relaxed_positions_A": [[-8.37, 6.27, 6.99], [-6.28, 4.18, 6.99], [-8.37, 4.18, 8.91], [-6.28, 6.27, 9.01], [-8.37, 6.28, 11.07], [-6.28, 4.18, 11.07], [-8.38, 4.17, 13.1], [-6.28, 6.27, 13.15], [-8.39, 6.26, 15.16], [-6.29, 4.09, 15.17], [-8.34, 4.11, 17.29], [-6.26, 6.17, 16.9], [-8.37, 10.46, 6.99], [-6.28, 8.36, 6.99], [-8.37, 8.37, 8.91], [-6.28, 10.46, 9.01], [-8.37, 10.46, 11.07], [-6.28, 8.37, 11.07], [-8.37, 8.37, 13.12], [-6.28, 10.46, 13.12], [-8.32, 10.47, 15.19], [-6.27, 8.4, 15.24], [-8.37, 8.27, 17.4], [-6.41, 10.56, 17.19], [-4.19, 6.27, 6.99], [-2.1, 4.18, 6.99], [-4.18, 4.18, 8.91], [-2.09, 6.27, 9.01], [-4.18, 6.28, 11.07], [-2.09, 4.18, 11.07], [-4.16, 4.18, 13.12], [-2.1, 6.29, 13.1], [-4.13, 6.3, 15.21], [-1.97, 4.41, 15.25], [-4.04, 4.14, 17.29], [-2.15, 6.45, 17.33], [-4.19, 10.46, 6.99], [-2.1, 8.36, 6.99], [-4.18, 8.37, 8.91], [-2.09, 10.46, 9.01], [-4.18, 10.46, 11.07], [-2.09, 8.37, 11.07], [-4.19, 8.37, 13.13], [-2.11, 10.44, 13.11], [-4.24, 10.42, 15.27], [-2.13, 8.31, 15.3], [-4.35, 8.37, 17.58], [-2.07, 10.35, 17.1], [-0.0, 2.09, 6.99], [-10.46, 4.18, 6.99], [-8.37, 12.55, 8.91], [-10.46, 6.27, 9.01], [0.0, 2.09, 11.07], [-10.46, 4.18, 11.07], [0.01, 0.02, 13.11], [-10.45, 6.28, 13.1], [0.11, 2.14, 15.21], [-10.48, 4.17, 15.21], [-0.12, 0.14, 17.48], [-10.41, 6.2, 17.04], [-0.0, 6.27, 6.99], [2.09, 4.18, 6.99], [0.0, 4.18, 8.91], [2.09, 6.27, 9.01], [0.0, 6.28, 11.07], [-10.46, 8.37, 11.07], [0.01, 4.2, 13.13], [2.1, 6.28, 13.13], [-0.02, 6.31, 15.35], [2.05, 4.17, 15.22], [0.01, 4.37, 17.96], [2.17, 6.24, 16.96], [-4.19, 2.09, 6.99], [2.09, 8.36, 6.99], [0.0, 8.37, 8.91], [-2.09, 2.09, 9.01], [-4.18, 2.09, 11.07], [2.09, 8.37, 11.07], [-0.02, 8.33, 13.12], [-2.09, 2.1, 13.18], [-4.31, 2.01, 15.16], [2.08, 8.32, 15.16], [0.1, 8.36, 17.49], [-2.09, 2.19, 16.67], [-4.91, 4.84, 31.4], [-3.68, 5.41, 30.06], [-7.01, 7.91, 29.19], [-4.49, 6.59, 28.88], [-6.21, 6.77, 27.69], [-5.62, 8.39, 26.69], [-5.4, 5.59, 26.42], [-3.66, 5.39, 25.33], [-7.04, 7.97, 24.24], [-4.48, 6.53, 23.99], [-6.17, 6.8, 22.9], [-5.73, 8.42, 21.75], [-5.39, 5.56, 21.46], [-3.5, 5.31, 20.61], [-7.1, 7.88, 19.29], [-7.24, 3.44, 31.4], [-6.0, 4.02, 30.06], [-9.34, 6.52, 29.19], [-6.81, 5.2, 28.88], [-8.53, 5.38, 27.69], [-7.94, 7.0, 26.69], [-7.72, 4.2, 26.42], [-5.99, 3.99, 25.33], [-9.4, 6.6, 24.25], [-6.82, 5.21, 23.99], [-8.58, 5.41, 22.97], [-7.94, 6.97, 21.81], [-7.81, 4.25, 21.64], [-6.18, 3.92, 20.58], [-10.05, 7.6, 19.17], [-10.03, 7.63, 31.4], [-8.79, 8.2, 30.06], [0.42, 6.52, 29.19], [-9.6, 9.38, 28.88], [1.23, 5.38, 27.69], [1.82, 7.0, 26.69], [-10.51, 8.38, 26.42], [-8.78, 8.18, 25.33], [0.37, 6.58, 24.26], [-9.63, 9.42, 23.96], [1.07, 5.34, 22.96], [1.92, 6.89, 21.87], [1.98, 4.18, 21.55], [-8.72, 8.22, 20.62], [0.28, 6.75, 19.39], [-2.59, 6.23, 31.4], [-1.35, 6.81, 30.06], [-4.69, 9.31, 29.19], [-2.17, 7.99, 28.88], [-3.88, 8.17, 27.69], [-3.3, 9.79, 26.69], [-3.07, 6.99, 26.42], [-1.34, 6.78, 25.33], [-4.74, 9.36, 24.24], [-2.19, 7.98, 23.88], [-4.07, 8.13, 22.91], [-3.25, 9.73, 21.87], [-3.17, 7.04, 21.46], [-1.55, 6.63, 20.38], [-4.84, 9.62, 19.44], [-5.38, 10.42, 31.4], [-4.14, 10.99, 30.06], [-11.66, 5.12, 29.19], [-9.14, 3.8, 28.88], [-10.85, 3.99, 27.69], [-10.27, 5.6, 26.69], [-5.86, 11.17, 26.42], [-4.13, 10.97, 25.33], [-11.7, 5.18, 24.23], [-9.16, 3.78, 23.98], [-10.91, 3.94, 22.9], [-10.24, 5.56, 21.72], [-5.87, 11.16, 21.39], [-4.0, 10.93, 20.65], [0.18, 2.04, 19.11], [0.2, 2.05, 31.4], [-11.12, 6.81, 30.06], [-1.9, 5.12, 29.19], [0.62, 3.8, 28.88], [-1.09, 3.99, 27.69], [-0.51, 5.6, 26.69], [-0.28, 2.8, 26.42], [-11.1, 6.78, 25.33], [-1.91, 5.19, 24.27], [0.63, 3.77, 24.03], [-1.02, 4.1, 22.97], [-0.58, 5.68, 21.79], [-0.29, 2.9, 21.5], [-11.13, 6.73, 20.62], [-1.92, 4.97, 19.25], [-7.7, 9.02, 31.4], [-6.47, 9.59, 30.06], [2.75, 7.91, 29.19], [-7.28, 10.78, 28.88], [-8.99, 10.96, 27.69], [-8.41, 12.58, 26.69], [-8.19, 9.77, 26.42], [-6.45, 9.57, 25.33], [2.73, 7.99, 24.25], [-7.23, 10.75, 24.02], [-8.87, 11.04, 22.98], [-8.42, 12.6, 21.75], [-8.21, 9.82, 21.58], [-6.63, 9.46, 20.43], [2.12, 8.66, 19.17], [2.06, 9.02, 31.4], [-0.89, 1.23, 30.06], [-4.23, 3.73, 29.19], [-1.7, 2.41, 28.88], [-3.42, 2.59, 27.69], [-2.83, 4.21, 26.69], [-2.61, 1.41, 26.42], [-0.87, 1.21, 25.33], [-4.29, 3.78, 24.26], [-1.74, 2.45, 23.92], [-3.6, 2.56, 22.94], [-2.78, 4.16, 21.91], [-2.69, 1.41, 21.55], [-0.95, 1.27, 20.6], [-4.52, 4.04, 19.48], [-0.27, 7.63, 31.4], [0.97, 8.2, 30.06], [-2.37, 10.7, 29.19], [0.16, 9.38, 28.88], [-1.56, 9.56, 27.69], [-5.15, 2.82, 26.69], [-0.75, 8.38, 26.42], [0.99, 8.18, 25.33], [-2.36, 10.74, 24.25], [0.18, 9.31, 23.99], [-1.47, 9.6, 22.92], [-5.24, 2.85, 21.78], [-0.72, 8.43, 21.24], [1.11, 8.02, 20.71], [-7.05, 2.97, 19.02]], "largest_force_eV_per_A": 0.099}, "notes_on_the_results": {"warnings": ["The joined cell has rearranged, moving an atom of O in MoO₂ by 1.3 Å, and another search could end elsewhere."]}, "run_times": ["structure search with the learned potential PET-MAD and D3 (219 atoms): 780 s on 16 vCPUs (AMD EPYC).", "r²SCAN+rVV10 relaxation of a slab in our DFT code, 6 runs (84 to 219 atoms): 118 to 3,346 s each on 16 vCPUs (AMD EPYC, Intel Xeon).", "r²SCAN+rVV10 single point of a slab in our DFT code, 2 runs (219 atoms): 441 to 531 s each on 60 vCPUs (Intel Xeon).", "r²SCAN+rVV10 single point of a slab in our DFT code, 3 runs (84 to 135 atoms): 161 to 455 s each on 16 vCPUs (AMD EPYC, Intel Xeon)."]}